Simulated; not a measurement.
{"formula": "Pd8Bi4Se", "space_group": "Pmm2", "property": "electric field gradients and quadrupole couplings", "method": {"name": "r²SCAN", "program": "dft", "known_error": "In our tests on 74 crystals, 83 quadrupole couplings of various elements lay typically 10% from the measured ones, and within 25% four times in five, though small ones can be far off."}, "notes": ["The gradients are for atoms at rest. Vzz is the tensor's principal value of largest size. A coupling is the size of eQVzz/h, for the isotope's tabulated quadrupole moment Q (Stone, IAEA, INDC(NDS)-0833, 2021, and for Bi arXiv:2503.19488). A site's number counts its element's sites in the structure's order. The gradients are calculated with harder PAW data than usual, which can change the gradients at elements other than Bi by about a tenth.", "Spin–orbit coupling is left out, which can move the gradients at and beside Bi. In our tests it moved some heavy elements' by next to nothing, and Bi's in Bi₂Se₃ by over half."], "caution": "Some of these results are doubtful; see the notes after them.", "values": {"sites": {"Pd1": {"Vzz_1e21_V_per_m2": null}, "Pd2": {"Vzz_1e21_V_per_m2": null}, "Pd3": {"Vzz_1e21_V_per_m2": null}, "Pd4": {"Vzz_1e21_V_per_m2": null}, "Pd5": {"Vzz_1e21_V_per_m2": null}, "Pd6": {"Vzz_1e21_V_per_m2": null}, "Pd7": {"Vzz_1e21_V_per_m2": null}, "Pd8": {"Vzz_1e21_V_per_m2": null}, "Bi1": {"Vzz_1e21_V_per_m2": -4.73, "asymmetry": 0.75, "Vzz_axis": "along a", "isotope": "209Bi", "quadrupole_coupling_size_MHz": 48.2, "highest_NQR_line_MHz": 7.66}, "Bi2": {"Vzz_1e21_V_per_m2": 7.66, "asymmetry": 0.42, "Vzz_axis": "along c", "isotope": "209Bi", "quadrupole_coupling_size_MHz": 78.2, "highest_NQR_line_MHz": 12.8}, "Bi3": {"Vzz_1e21_V_per_m2": 11.6, "asymmetry": 0.49, "Vzz_axis": "along c", "isotope": "209Bi", "quadrupole_coupling_size_MHz": 118, "highest_NQR_line_MHz": 19.3}, "Bi4": {"Vzz_1e21_V_per_m2": 12.4, "asymmetry": 0.04, "Vzz_axis": "along c", "isotope": "209Bi", "quadrupole_coupling_size_MHz": 127, "highest_NQR_line_MHz": 21.1}, "Se": {"Vzz_1e21_V_per_m2": 8.98, "asymmetry": 0.05}}}, "structure": {"cell": {"a": 3.957, "b": 4.23, "c": 15.066}, "sites": [["Pd", "1a", 0, 0, 0], ["Pd", "1a", 0, 0, 0.2901], ["Pd", "1b", 0, 0.5, 0.1274], ["Pd", "1b", 0, 0.5, 0.7294], ["Pd", "1c", 0.5, 0, 0.4356], ["Pd", "1c", 0.5, 0, 0.7308], ["Pd", "1d", 0.5, 0.5, 0.2794], ["Pd", "1d", 0.5, 0.5, 0.5754], ["Bi", "1a", 0, 0, 0.5985], ["Bi", "1b", 0, 0.5, 0.4121], ["Bi", "1c", 0.5, 0, 0.1559], ["Bi", "1d", 0.5, 0.5, 0.9712], ["Se", "1a", 0, 0, 0.8331]], "relaxed_in": "r²SCAN", "starting_structure": "a calculated one from the Alexandria database"}, "ground_state": {"method": "r²SCAN", "program": "dft", "energy_above_hull_meV_per_atom": 95, "magnetic_order": "none"}, "notes_on_the_results": {"notes": ["In 10²¹ V/m², Vzz comes out as +6.88 (asymmetry 0.23) at Pd1, +3.91 (asymmetry 0.50) at Pd2, −4.88 (asymmetry 0.87) at Pd3, −3.55 (asymmetry 0.95) at Pd4, −4.95 (asymmetry 0.23) at Pd5, +3.77 (asymmetry 0.96) at Pd6, +3.54 (asymmetry 0.30) at Pd7 and −5.74 (asymmetry 0.52) at Pd8. That isn't given as a value, since it's what is left of large parts that cancel, on which our codes have disagreed.", "At Bi2, a coarser mesh of k-points changes the gradient by 9%.", "By Löwdin's projections, Bi2's p orbital along the axis of Vzz holds 1.00 electrons, and the two across it 1.04 each on average; Bi3's p orbital along the axis of Vzz holds 1.00 electrons, and the two across it 1.06 each on average; Bi4's p orbital along the axis of Vzz holds 0.94 electrons, and the two across it 0.99 each on average. These counts move charge from anions to cations, so they compare only between sites with like neighbours, and to about 0.03 electron. In our tests an imbalance of under 0.2 electron followed the gradient poorly.", "At Se, a coarser mesh of k-points may change the gradient by up to a quarter, or by 0.04 × 10²¹ V/m² where it is small.", "Where the asymmetry is near 1, Vzz's sign and axis say little."]}, "run_times": {"this_property": ["r²SCAN single point with electric field gradients, 2 runs (13 atoms, 800 eV cutoff): 58 s (336 k-points) and 1.8 min (726 k-points) on 16 vCPUs (Intel Xeon).", "r²SCAN single point (13 atoms, 336 k-points): 33 s on 16 vCPUs (Intel Xeon).", "Together these used 53 vCPU-minutes."]}}